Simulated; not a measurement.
{"formula": "Rb2BaNpTe4", "space_group": "P2/m", "property": "magnetic ground state among collinear orders", "method": {"name": "r²SCAN+rVV10", "program": "dft", "known_error": "On compounds of Ce, Yb and the actinides in our tests, it told rightly whether a magnet has a net moment or is an antiferromagnet in 29 of 41, and gave moments to 30 of 43 that have no magnetic order."}, "notes": ["The moments are spins alone, and a site's is that within a sphere whose radius is about 0.4 of its atom's shortest bond.", "A label such as Te1 counts that element's sites, in the structure's order.", "The values with spin–orbit coupling rest on a further run, with no atom moved and the spins started along c. All the others leave it out. A small change in an actinide's spin doesn't show that the coupling matters little.", "A partly filled 5f shell has several states in r²SCAN, and a calculation can end in one that is up to 0.1 eV per atom above the lowest, with another gap and another ranking of the magnetic orders.", "The moments on neptunium are the spins alone, without the orbital moment, which opposes the spin and is usually as large or larger. The real moments on neptunium, and their order, may be quite different, or they may vanish."], "caution": "Some of these results are doubtful; see the notes after them.", "structure": {"cell": {"a": 8.455, "b": 4.709, "c": 8.731, "beta": 107.49}, "sites": [["Rb", "1a", 0, 0, 0], ["Rb", "1e", 0.5, 0.5, 0], ["Ba", "1f", 0, 0.5, 0.5], ["Np", "1g", 0.5, 0, 0.5], ["Te", "2m", 0.2718, 0, 0.7113], ["Te", "2n", 0.2905, 0.5, 0.2981]], "relaxed_in": "r²SCAN+rVV10", "starting_structure": "a calculated one from the Alexandria database"}, "values": {"magnetic_order": "antiferromagnetic", "kind_of_order_is_decided_in_this_method": true, "net_moment_μB_per_formula_unit": 0.0, "site_moments_μB": {"Np": [3.32, -3.32], "Te1": [0.08, -0.08], "Te2": [0.09, -0.09]}, "with_spin_orbit": {"sizes_of_spin_moments_μB": {"Np": 3.13}}, "without_it_on_the_same_k_points": {"sizes_of_spin_moments_μB": {"Np": 3.32}}, "list_of_orders": [{"order": "the ground state's order (spins opposed in none of the Np–Np pairs at 4.71 Å, none at 8.46 Å and all at 8.73 Å)", "energy_meV_per_magnetic_atom": -1.2}, {"order": "spins opposed in none of the Np–Np pairs at 4.71 Å, all at 8.46 Å and all at 8.73 Å", "energy_meV_per_magnetic_atom": -0.2}, {"order": "parallel spins", "energy_meV_per_magnetic_atom": 0}, {"order": "spins opposed in none of the Np–Np pairs at 4.71 Å, all at 8.46 Å and none at 8.73 Å", "energy_meV_per_magnetic_atom": 0.8}, {"order": "spins opposed in all of the Np–Np pairs at 4.71 Å, all at 8.46 Å and none at 8.73 Å", "energy_meV_per_magnetic_atom": 5.6}]}, "ground_state": {"method": "r²SCAN+rVV10", "program": "dft", "energy_above_hull_meV_per_atom": 67}, "notes_on_the_results": {"notes": ["By their coarse meshes of k-points, the list's energies can be several meV off.", "Spins are parallel out to 8.46 Å, and opposed in all of the Np–Np pairs at 8.73 Å and in none at 9.42 Å. The spins form alternating (001) layers, 8.3 Å apart.", "This is the lowest state found from nine collinear starts. The list's distances and energies, per Np, are from rougher runs with fewer k-points, on the structure relaxed from parallel spins. With the full k-points, and relaxed only where that promised a gain, this state lies 1.3 meV per Np below parallel spins. Relaxing this order promised next to no gain, so its structure is the one to which the parallel start relaxed. The list leaves out further states, from +1.7 up.", "In r²SCAN+rVV10, a gap as narrow as this crystal's is often half the real one, or less."]}}